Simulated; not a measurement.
{"step": "CoH* + H* → Co* + H2*", "face": "CoSi₂(111)", "about": "Part of a network of reactions for the thermal atomic layer deposition of CoSi2 on itself. In rev-vdW-DF2 it had the lowest surface energy of 18 endings of 9 low-index faces that aren't polar, each in its smallest cell, at chemical potentials midway between those of the film's equilibria with its two neighbouring solids. In rev-vdW-DF2's tests of this slab with Cl, CO and an adatom, a finer k-mesh than the energies' moved an energy of adsorption by up to 0.02 eV (1.6%), a wider cell (where the site was the same) by 0.01 eV (1.2%), and more held layers by 0.09 eV (7.5%), where the percentages are of those energies' mean size.", "method": "Plane-wave PAW DFT in our DFT code. rev-vdW-DF2 made the structures and vibrations, from starts that learned potentials proposed, and r²SCAN+rVV10, optB88-vdW and RPBE are single points on those structures. optB88-vdW is close kin to rev-vdW-DF2, so their agreement shows little, and RPBE has no dispersion, so it binds large fragments too weakly. A star marks what is adsorbed. Each fragment is alone in its cell on a clean face, where a film that grows is crowded and rough. Energies are electronic, with no zero-point energy unless they say so. The slab is Co36Si72, with its lowest 54 atoms held, in a cell of 1.12 nm² by 30 Å, with a dipole correction. Its k-mesh is 2×2 shifted for structures and 3×3 shifted for energies, which are extrapolated from a Gaussian smearing of 0.2 eV. Each energy had a search for lower electronic states. rev-vdW-DF2's also tested for a magnet, and the other methods have spin only where it found one. Wavenumbers are with the slab held still, so by the reduced mass the stretch of a bond to one of its atoms is too low, by up to about half where that atom is much the lighter. Reactants and products are each at their lowest found, and apart, from runs that aren't among those timed here. For a metal complex that any cycle doses, a whole silane, H2, O2, O3 and N2O, that is only among the forms in which it lands from the gas. Atoms count as bonded within 1.22 times the sum of their covalent radii plus 0.1 Å, and hollows of different stacking aren't told apart.", "search": "The learned potential PET-MAD began 18 scans and 40 guesses with the bonds half made, and refined the lowest, which it also tried at 24 other places. Another learned potential climbed from 32 copies of the lowest tops. DFT tried 1 of the lowest paths, and a lower one may exist. Moves between sites and conformers are taken to be faster than the step. One calculator jumped between all these structures, which is the likely cause of any warning on its trajectory's energy.", "known_errors": ["Against 15 barriers of small molecules on Ru, Rh, Ir and NiAl, derived from measurements (three are those of functionals that match molecular beams, one of them RPBE), the mean absolute error was 0.41 eV (46% of the mean size) in rev-vdW-DF2, 0.50 (55%) in r²SCAN+rVV10, 0.35 (39%) in optB88-vdW and 0.16 (18%) in RPBE. On average rev-vdW-DF2 put the 7 from the gas 0.56 eV (77%) too low, the 5 splittings on the surface 0.29 eV (31%) too low and the 3 recombinations 0.28 eV (22%) too high. In rev-vdW-DF2, 29 differences between them of over 0.2 eV (0.87 on average) were 58% off, and 86% had the right sign. So rev-vdW-DF2 missed our pass mark (0.2 eV and 25%, with differences under 50% off and 85% right in sign). RPBE met it. Trends between faces are barely tested. No measured case had a halogen, a precursor or a large ligand, or was on Mo or a silicide.", "In all 26 whole reactions that were checked against tabulated enthalpies (of metal halides, carbonyls and RuO₄), all four methods put the way from the gaseous precursor to the film too far uphill, by a mean 1.6 to 1.9 eV a molecule (47% to 57% of the mean size). Their spread doesn't show this error, and how it's shared among the steps is unknown.", "A random 162 steps were searched again on PET-MAD alone, about three times as hard and from another seed. In rev-vdW-DF2 its top was over 0.1 eV lower (about 14% of a typical barrier) in 24, and that much higher in 11. Only 10 of the lower ones were converged saddles that lead to the products, and those were at most 0.5 eV lower.", "As a test of the program alone, VASP made r²SCAN+rVV10 single points on the same structures for 1099 steps of smaller fragments without spin. Its barriers differed from our DFT code's by a mean 0.004 eV (0.6% of their mean size), and by at most 0.03."], "outcome": "On the lowest proposed path DFT couldn't converge this step's saddle, so the barrier is only an estimate, which may be too high or too low. The top is no stationary point: DFT relaxed it with its reacting coordinates held where PET-MAD's path was highest, and with springs on any other bond within the adsorbate that was about to part. ", "reaction_energy_eV": {"rev-vdW-DF2": 0.52, "r²SCAN+rVV10": 0.56, "optB88-vdW": 0.38, "RPBE": 0.35, "range": "0.21 eV, 46% of their mean size (0.18 eV without RPBE)", "signs": "agree"}, "in_rev-vdW-DF2": {"apart": {"CoH*": "Co to 3 Co and 4 Si; H to 1 Co", "H*": "H to 1 Co and 1 Si", "Co*": "Co to 3 Co and 4 Si", "H2*": "no bond to the slab"}, "at_the_top": {"bonds_to_the_slab_Å": {"Co1–Si(s)": [2.18, 2.29, 2.29, 2.29], "Co1–Co(s)": [2.51, 2.51, 2.51]}, "own_bonds_Å": {"H2–H3": 0.74}, "bader_charge_e": -0.28, "bader_charges_e": {"Co1": -0.27, "H2": -0.01, "H3": -0.0}, "work_function_eV": {"clean": 5.15, "with_it": 5.04}, "d_band_centre_of_the_bonded_atoms_when_clean_eV": -1.26, "moment_of_the_cell_μB": 0.85, "largest_move_of_a_slab_atom_Å": 0.18, "wavenumbers_cm-1": "449i 434i 77 104 146 208 208 215 4383", "structure_Å": "Co1 0.00 0.00 0.61; H2 0.18 1.87 3.27; H3 -0.08 1.76 3.95; Si(s) 0.00 0.00 -1.57; Co(s) -1.88 -1.09 -0.64; Co(s) 1.88 -1.09 -0.64; Co(s) 0.01 2.17 -0.64; Si(s) 0.00 -2.25 0.17; Si(s) -1.94 1.12 0.16; Si(s) 1.94 1.12 0.16"}}, "run_times": ["a search for a fragment's poses with the learned potential PET-MAD (110 atoms): 146 s on 16 vCPUs (AMD EPYC).", "a search for a step's saddles with the learned potential PET-MAD (111 atoms): 4,023 s on 16 vCPUs (Intel Xeon).", "rev-vdW-DF2 search for a saddle and its ends in our DFT code, with the learned potential PET-MAD choosing the steps (111 atoms): 3,977 s on 16 vCPUs (Intel Xeon).", "rev-vdW-DF2 relaxation of a slab in our DFT code (108 atoms): 32 s on 16 vCPUs (AMD EPYC).", "rev-vdW-DF2 single point on a slab in our DFT code, with a search for lower electronic states, 2 runs (108 atoms): 27 to 418 s each on 16 vCPUs (AMD EPYC).", "r²SCAN+rVV10 single point on a slab in our DFT code, with a search for lower electronic states (108 atoms): 159 s on 16 vCPUs (AMD EPYC).", "optB88-vdW single point on a slab in our DFT code, with a search for lower electronic states (108 atoms): 43 s on 16 vCPUs (AMD EPYC).", "RPBE single point on a slab in our DFT code, with a search for lower electronic states (108 atoms): 38 s on 16 vCPUs (AMD EPYC).", "searches for saddles and their ends with a learned potential, and not DFT (111 atoms): 15 s on one shared H100.", "rev-vdW-DF2 single point on a slab in our DFT code, with a search for lower electronic states (111 atoms): 234 s on 32 vCPUs (AMD EPYC).", "r²SCAN+rVV10 single point on a slab in our DFT code, with a search for lower electronic states (111 atoms): 504 s on 32 vCPUs (Intel Xeon).", "optB88-vdW single point on a slab in our DFT code, with a search for lower electronic states (111 atoms): 307 s on 32 vCPUs (Intel Xeon).", "RPBE single point on a slab in our DFT code, with a search for lower electronic states (111 atoms): 360 s on 32 vCPUs (Intel Xeon).", "rev-vdW-DF2 force constants of an adsorbate by finite differences in our DFT code (111 atoms): 1,066 s on 16 vCPUs (Intel Xeon)."]}